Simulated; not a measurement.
{"formula": "K2Ni(H2P2O7)2·2H2O", "space_group": "P-1", "property": "band gap and magnetic moments under pressure", "method": {"name": "r²SCAN+U (U = 2.4 eV on Ni), from cells of slightly less and more volume with the shape and atoms relaxed, at 0 K", "program": "dft", "known_error": "In our tests of r²SCAN on nine mostly stiff crystals without moments, the gap's dE/d ln V was on average 1.0 eV from the measured one and its dE/dP 7 meV per GPa, though a soft crystal's error per GPa can be many times that, and those tests say nothing of a magnet's slopes."}, "notes": ["The remaining notes are on the crystal's structure and ground state.", "In our tests on oxides of divalent Mn or Ni, the gap in r²SCAN with a U was mostly too narrow, by up to 1.8 eV.", "r²SCAN+U can choose the wrong magnetic order, or give one to a crystal that really has none."], "caution": "Some of these results are doubtful; see the notes after them.", "structure": {"cell": {"a": 6.833, "b": 7.327, "c": 7.521, "alpha": 80.52, "beta": 72.33, "gamma": 83.08}, "sites": [["K", "2i", 0.3889, 0.7633, 0.201], ["Ni", "1a", 0, 0, 0], ["H", "2i", 0.114, 0.3113, 0.7875], ["H", "2i", 0.1276, 0.1712, 0.6461], ["H", "2i", 0.2509, 0.4536, 0.0328], ["H", "2i", 0.4449, 0.2249, 0.4276], ["P", "2i", 0.1761, 0.2231, 0.2553], ["P", "2i", 0.252, 0.6884, 0.7402], ["O", "2i", 0.0485, 0.2062, 0.7699], ["O", "2i", 0.0655, 0.7339, 0.6463], ["O", "2i", 0.2046, 0.1052, 0.1023], ["O", "2i", 0.244, 0.8278, 0.8682], ["O", "2i", 0.243, 0.4887, 0.8326], ["O", "2i", 0.2631, 0.1411, 0.4143], ["O", "2i", 0.266, 0.4158, 0.1661], ["O", "2i", 0.4374, 0.71, 0.5581]], "relaxed_in": "r²SCAN+U (U = 2.4 eV on Ni)", "starting_structure": "a measured one from the Crystallography Open Database"}, "values": {"gap_slope_with_pressure_meV_per_GPa": 1.9, "gap_slope_with_log_volume_eV": -0.05, "least_direct_gap_slope_with_log_volume_eV": -0.78, "log_moment_slope_with_log_volume": -0.02, "hydrostatic_bulk_modulus_GPa": 24.7}, "ground_state": {"method": "r²SCAN+U", "program": "dft", "energy_above_hull_meV_per_atom": 0, "band_gap_eV": 5.1, "magnetic_order": "ferromagnetic", "kind_of_order_is_decided_in_this_method": false}, "notes_on_the_results": {"notes": ["With 2% less and more volume (steps of 0.02 in ln V), and the shape and atoms relaxed, in the same magnetic order, the pressure changes by +0.52 and −0.47 GPa, which is a bulk modulus of 24.7 GPa. Each 1% of volume changes a by 0.30%, b by 0.30% and c by 0.22%, and the angles too.", "The r²SCAN+U gap changes by −2 meV when squeezed and by −4 meV when stretched, so dE/d ln V is −0.05 eV and dE/dP is 1.9 meV per GPa. The two sides differ, so that slope is rough.", "The least direct gap changes by +12 meV when squeezed and by −19 meV when stretched, so its dE/d ln V is −0.78 eV and its dE/dP is 31.5 meV per GPa. The two sides differ, so that slope is rough.", "The integral of the spin density's size, which is 0.07 μB per atom, changes by +0.03% when squeezed and by −0.03% when stretched, so d ln m/d ln V is −0.02. The net moment doesn't change.", "A slope of under 1 eV in the volume is within the method's error, so even its sign is unsure.", "The remaining notes are on the crystal's structure and ground state.", "The magnetic order is undecided, since the lowest states are too close to rank with confidence."]}, "run_times": {"this_property": ["r²SCAN+U relaxation in a fixed cell, 11 runs (31 atoms, 120 k-points, spin-polarised): from 47 s (2 steps) to 2.4 min (9 steps) on 16 vCPUs (AMD EPYC), summing to 19 min.", "r²SCAN+U single point with band energies, 3 runs (31 atoms, 120 k-points, bands at 69 k-points, spin-polarised): 32 to 42 s each on 16 vCPUs (AMD EPYC), summing to 1.9 min.", "Together these used 5.7 vCPU-hours."]}}